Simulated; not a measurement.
{"formula": "NaInSn2Br6", "space_group": "P1", "property": "band gap", "method": {"name": "HSE06, without phonons or spin–orbit coupling, but for the values that name the coupling", "program": "dft", "known_error": "In our tests on 31 oxides and halides of Zn, Cd, Ga, In, Ge, Sn or Sb, HSE06's gap was nearly always narrower than the measured one, by 0.55 eV on average."}, "notes": ["HSE06's band edges were sought on its k-mesh, at points where the ground state's bands lie at or near their edges, and where its own levels pointed to a narrower gap. So a place that symmetry doesn't fix is usually taken from those bands, and is only rough.", "The change that spin–orbit coupling makes to the gap is from HSE06 made self-consistent with it.", "If this is a halide perovskite, its gap with the coupling is far too narrow: in our tests by 0.5 eV with germanium, and in static cubic cells by 1.1 to 2.1 with tin and 1.5 with lead.", "Coordinates of k are in the reciprocal axes of the conventional cell."], "caution": "The crystal's structure or ground state is in some doubt; see the notes after the results.", "structure": {"cell": {"a": 6.966, "b": 8.202, "c": 7.146, "alpha": 67.89, "beta": 66.8, "gamma": 68.21}, "sites": [["Na", "1a", 0, 0, 0], ["In", "1a", 0.5668, 0.509, 0.4239], ["Sn", "1a", 0.3346, 0.285, 0.0817], ["Sn", "1a", 0.816, 0.8052, 0.6329], ["Br", "1a", 0.1613, 0.7141, 0.778], ["Br", "1a", 0.0856, 0.6337, 0.3357], ["Br", "1a", 0.341, 0.1879, 0.754], ["Br", "1a", 0.5712, 0.9388, 0.2216], ["Br", "1a", 0.7209, 0.3819, 0.8468], ["Br", "1a", 0.9314, 0.1207, 0.3714]], "relaxed_in": "r²SCAN+rVV10", "starting_structure": "a calculated one from the Alexandria database"}, "values": {"band_gap_eV": 3.15, "gap_type": "indirect", "valence_top_at": "near k = (0.4, 0.32, 0.69)", "conduction_bottom_at": "zone-boundary point k = (0.5, 0, 0.5)", "least_direct_gap_eV": 3.25, "least_direct_gap_at": "zone-boundary point k = (0.5, 0, 0.5)", "band_gap_with_spin_orbit_eV": 3.09, "least_direct_gap_with_spin_orbit_eV": 3.2}, "ground_state": {"method": "r²SCAN+rVV10", "program": "dft", "energy_above_hull_meV_per_atom": 49, "band_gap_eV": 2.7, "band_gap_with_spin_orbit_eV": 2.64, "magnetic_order": "none"}, "notes_on_the_results": {"notes": ["The remaining notes are on the crystal's structure and ground state.", "The crystal's relaxation moved far from the starting structure."]}, "run_times": {"this_property": ["HSE06 single point with band energies, 2 runs (10 atoms): 15 s (12 k-points, bands at 2 k-points) and 33 s (36 k-points, bands at 8 k-points) on 16 vCPUs (Intel Xeon).", "HSE06+SOC single point with band energies (10 atoms, 12 k-points, bands at 2 k-points): 1.9 min on 16 vCPUs (Intel Xeon).", "Together these used 42 vCPU-minutes."]}}